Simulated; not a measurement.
{"formula": "LiCSO3F3", "space_group": "P2_1/c", "property": "band gap under pressure", "method": {"name": "r²SCAN+rVV10, from cells of slightly less and more volume with the shape and atoms relaxed, at 0 K", "program": "dft", "known_error": "In our tests of r²SCAN on nine mostly stiff crystals without moments, the gap's dE/d ln V was on average 1.0 eV from the measured one and its dE/dP 7 meV per GPa, though a soft crystal's error per GPa can be many times that."}, "notes": ["Its molecules, chains or layers are only weakly bound to one another, so the modulus, and any slope per GPa, is rough.", "The remaining notes are on the crystal's structure and ground state.", "The gap in r²SCAN+rVV10 is typically 20 to 30% too narrow, by our tests."], "structure": {"cell": {"a": 9.801, "b": 4.977, "c": 9.484, "beta": 93}, "sites": [["Li", "4e", 0.1035, 0.1116, 0.0927], ["C", "4e", 0.3501, 0.722, 0.4109], ["S", "4e", 0.1843, 0.6038, 0.915], ["O", "4e", 0.091, 0.6815, 0.4542], ["O", "4e", 0.1554, -0.0049, 0.2735], ["O", "4e", 0.2063, 0.0993, 0.5227], ["F", "4e", 0.3403, 0.5159, 0.3221], ["F", "4e", 0.3838, 0.6316, 0.5408], ["F", "4e", 0.4457, 0.6102, 0.8703]], "relaxed_in": "r²SCAN+rVV10", "starting_structure": "a measured one from the Crystallography Open Database"}, "values": {"gap_slope_with_pressure_meV_per_GPa": 120, "gap_slope_with_log_volume_eV": -2.05, "least_direct_gap_slope_with_log_volume_eV": -2.08, "hydrostatic_bulk_modulus_GPa": 17.2}, "ground_state": {"method": "r²SCAN+rVV10", "program": "dft", "energy_above_hull_meV_per_atom": 135, "band_gap_eV": 7.37, "magnetic_order": "none"}, "notes_on_the_results": {"notes": ["With 2% less and more volume (steps of 0.02 in ln V), and the shape and atoms relaxed, the pressure changes by +0.38 and −0.31 GPa, which is a bulk modulus of 17.2 GPa. Each 1% of volume changes a by 0.52%, b by 0.22% and c by 0.26%, and the angles too.", "The r²SCAN+rVV10 gap changes by +44 meV when squeezed and by −38 meV when stretched, so dE/d ln V is −2.05 eV and dE/dP is 119.6 meV per GPa.", "The least direct gap changes by +45 meV when squeezed and by −39 meV when stretched, so its dE/d ln V is −2.08 eV and its dE/dP is 121.4 meV per GPa.", "The remaining notes are on the crystal's structure and ground state.", "Its volume ends 7% smaller than in the measured structure from which it began. The calculation leaves out thermal and zero-point expansion."]}, "run_times": {"this_property": ["r²SCAN+rVV10 relaxation in a fixed cell, 9 runs (36 atoms, 80 k-points): from 10 s (2 steps) to 86 s (8 steps) on 16 vCPUs, summing to 4.6 min.", "r²SCAN+rVV10 single point with band energies, 3 runs (36 atoms, 24 k-points): from 20 s (bands at 35 k-points) to 26 s (bands at 40 k-points) on 16 vCPUs (Intel Xeon), summing to 70 s.", "Together these used 92 vCPU-minutes."]}}